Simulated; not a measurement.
{"subject": "Diffusion of one Mo adatom on Pt(100)", "series": ["Adatoms on Pt(100), in which the adatom changes", "Mo adatoms on metals' fcc (100) faces, in which the substrate's metal changes"], "substrate": "The cell has Pt₈₀ and one adatom, in 11.10 × 11.10 Å at 90°, and is 23.4 Å high. It was cut from the fcc crystal (a = 3.926 Å in r²SCAN+rVV10), with close-packed rows along x, and its lowest 32 atoms are held. The clean slab was relaxed in each semilocal method, also from one random shake, which found nothing lower by over 0.02 eV. No other reconstruction was tried, whatever the real face does.", "method": {"r²SCAN+rVV10": "Plane-wave PAW in the DFT code, with a cutoff of 570 eV (the middle of a smooth one), 3 × 3 k-points centred on Γ, Gaussian smearing of 0.15 eV extrapolated to zero, and a dipole correction. Spin is collinear, with a free moment. Each site and saddle is converged to 0.03 eV/Å on DFT's own forces, and each saddle's DFT curvature along its path is negative or nearly zero, unless a doubt says otherwise. Forces had an SCF tolerance of 1e-6 eV an atom, which is looser than the default. Each energy had the default, and the program's search for lower electronic states.", "PBEsol": "Converged in the same way at its own lattice constant (-0.2%), with a cutoff of 420 eV. It had a search of its own, from r²SCAN+rVV10's paths. Its search took in a site that another search had found, and that proved lower in this method.", "RPBE": "Converged in the same way at its own lattice constant (+1.7%), with a cutoff of 420 eV. It had a search of its own, from r²SCAN+rVV10's paths.", "search": "The learned potential PET-MAD-S v1.6.0 and then PET-OMat-S v1.0.0, corrected to this case's 19 r²SCAN+rVV10 points, proposed the structures. From 5 unlike places it found 1 site and traced 1 path between sites, and 2 exchanges with one surface atom, of which DFT followed the lowest if it came within about 0.6 eV of the hops. Every energy here is DFT's, but which sites a saddle joins, and the stability of each point in other directions, rest on that corrected potential.", "left_out": "The energies have no zero-point or thermal part, and no spin–orbit coupling. The cell is neutral, and the surface has no defects but those named."}, "known_errors": ["Against 87 measured barriers on flat faces, mostly of metals, r²SCAN+rVV10's median error is 26% (0.08 eV), more often too high than too low, which misses our mark of 20%. Between cases that share an adatom or a substrate and differ by over 0.1 eV, it has the right order in 169 of 186 pairs, with a mean error of 47% of the mean difference. The measurements have errors too, and those of different laboratories sometimes differ severalfold. On the 67 that all three have, the median errors are 25% in r²SCAN+rVV10, 26% in PBEsol and 19% in RPBE.", "Against 26 measured adsorption energies of metal atoms, nearly all on metals, r²SCAN+rVV10's median error is 26% (0.53 eV; always guessing the measured median gives 15%), and it binds too strongly in 21. That misses our mark of 10%.", "A harder search from other starts, begun on another potential, was made for 24 random cases of this sort. It changed none of 31 barriers by over 0.03 eV, and 2 more had a value in only one of the searches. Rearranged structures are only met by chance, and it met one over 0.1 eV below the usual search's lowest in 1 of those cases. In one its lowest site was 1.6 eV (20%) higher.", "In 15 random cases on flat metals, two more layers with a finer k-mesh and more vacuum changed barriers by a mean of 0.01 eV (2% of their mean size) and at most 0.03 eV, and adsorption energies by a mean of 0.04 eV (1% or less of their mean size) and at most 0.14 eV. In 1 case the larger cell gave no barrier. In one more the two cells' lowest sites were unlike structures, 2.8 eV apart.", "In 11 random cases on flat metals, a wider cell changed barriers by a mean of 0.01 eV (3% of their mean size) and at most 0.07 eV, and adsorption energies by a mean of 0.04 eV (1% of their mean size) and at most 0.11 eV. In one more the two cells' lowest sites were unlike structures, 1.1 eV apart."], "meanings": "An adsorption energy is from the clean slab and the free atom, and is negative where the atom binds. A barrier for hopping is the highest saddle on the lowest route that was found from the adatom's lowest site to a copy of it, less that site's energy. A structure counts as rearranged, and not as a site, if an atom of the slab has left its place, or if the adatom lies over 2 Å below where it would touch the slab from above (by covalent radii). In an exchange the adatom takes a surface atom's place, and that atom becomes the adatom. Its barrier also counts from the lowest site.", "doubts": ["Some of these results are doubtful; see the notes after them."], "energies_eV": {"barrier for hopping, in the easiest direction": {"r²SCAN+rVV10": 1.795, "PBEsol": 1.891, "RPBE": 1.745}, "barrier for exchange with a surface atom": {"r²SCAN+rVV10": 0.21, "PBEsol": 0.159, "RPBE": 0.06}, "adsorption energy": {"r²SCAN+rVV10": -5.937, "PBEsol": -6.794, "RPBE": -5.445}, "adsorption energy in the rearranged structure": {"r²SCAN+rVV10": -6.479}}, "agreement_between_methods": ["The barrier for hopping spans 0.146 eV among these 3 methods, or 8% of their mean size.", "The adsorption energy spans 1.349 eV among these 3 methods, or 22% of their mean size.", "Of the easiest hop and exchange, exchange is lower in r²SCAN+rVV10, PBEsol and RPBE.", "They agree on the sign of each energy that more than one of them gives."], "rates_per_second": {"about": "At 25, 100, 250 and 400 °C, for crossing one copy of that saddle from the site that its barrier counts from, by transition-state theory with no tunnelling or recrossing. Every method takes r²SCAN+rVV10's prefactors, which treat the adatom alone, on a held slab, as a quantum harmonic oscillator. The prefactors haven't been checked against measurements, and an error of 0.1 eV in a barrier changes a rate 49-fold at 25 °C and 5.6-fold at 400 °C.", "hopping, in the easiest direction": {"prefactor": "5.4e12, 5.4e12, 5.3e12, 5.3e12 (from vibrations of 5.0, 5.0 and 6.0 THz at the site, and 5.2 and 5.5 THz across the saddle)", "r²SCAN+rVV10": "2.5e-18, 3.1e-12, 2.7e-5, 1.9e-1", "PBEsol": "5.9e-20, 1.5e-13, 3.2e-6, 3.7e-2", "RPBE": "1.7e-17, 1.5e-11, 8.2e-5, 4.6e-1", "fastest_over_slowest": "2.9e2, 94, 25, 12"}, "exchange with a surface atom": {"prefactor": "5.4e12, 5.4e12, 5.3e12, 5.3e12 (assumed to be that for hopping in the easiest direction, so these rates may be tenfold off or more)", "note": "The barrier is under 3 kT from 25 °C in RPBE, and from 400 °C in PBEsol. The motion is then no longer by separate hops, and the rate is only a scale.", "r²SCAN+rVV10": "1.5e9, 7.8e9, 5.0e10, 1.4e11", "PBEsol": "1.1e10, 3.8e10, 1.6e11, 3.4e11", "RPBE": "5.3e11, 8.3e11, 1.4e12, 1.9e12", "fastest_over_slowest": "3.4e2, 1.1e2, 28, 13"}}, "routes_in_r²SCAN+rVV10": {"barrier for hopping, in the easiest direction": "Routes of this height span the whole plane. On the corrected potential one of them has 1 move, of 2.8 Å, and advances by (2.8, 0.0) Å.", "barrier for exchange with a surface atom": "On the corrected potential the Pt atom that is pushed out ends 3.7 Å from where the adatom was."}, "sites_and_saddles_in_r²SCAN+rVV10": {"lowest site": {"place": "a fourfold hollow", "nearest_neighbours_A": "4 Pt at 2.44", "height_over_the_clean_slab's_outermost_atom_A": 1.45, "most_displaced_atom_of_the_slab": "Pt, by 0.21 Å", "adatom's_Bader_charge_e": 1.08, "adatom's_Hirshfeld_moment_muB": 1.03, "cell's_moment_muB": 0.84, "change_in_the_work_function_eV": -0.5, "atoms_around_the_adatom_A": "Mo 0.00 0.00 0.00; Pt -1.47 1.47 -1.27; Pt -1.47 -1.47 -1.27; Pt 1.47 1.47 -1.27; Pt 1.47 -1.47 -1.27; Pt 0.00 0.00 -3.30"}, "saddle of the hop": {"energy_over_the_lowest_site_eV": 1.795, "place": "a bridge", "nearest_neighbours_A": "2 Pt at 2.33", "height_over_the_clean_slab's_outermost_atom_A": 1.72, "most_displaced_atom_of_the_slab": "Pt, by 0.26 Å", "adatom's_Bader_charge_e": 0.93, "adatom's_Hirshfeld_moment_muB": 2.27, "cell's_moment_muB": 1.43, "change_in_the_work_function_eV": -0.76, "adatom's_rough_share_of_the_motion_along_the_path": 0.9, "atoms_around_the_adatom_A": "Mo 0.00 0.00 0.00; Pt -1.64 0.00 -1.66; Pt 1.64 0.00 -1.66; Pt -1.40 -2.77 -1.65; Pt -1.40 2.77 -1.65; Pt 1.40 -2.77 -1.65; Pt 1.40 2.77 -1.65; Pt 0.00 -1.36 -3.55; Pt 0.00 1.36 -3.55"}, "saddle of the exchange": {"energy_over_the_lowest_site_eV": 0.21, "nearest_neighbours_A": "1 Pt at 2.33, 2 Pt at 2.40, 1 Pt at 2.56, 1 Pt at 2.58", "height_over_the_clean_slab's_outermost_atom_A": 0.83, "most_displaced_atom_of_the_slab": "Pt, by 1.15 Å, with its neighbours 1 Mo at 2.33, 2 Pt at 2.54 Å", "adatom's_Bader_charge_e": 1.21, "adatom's_Hirshfeld_moment_muB": 0.0, "change_in_the_work_function_eV": -0.21, "adatom's_rough_share_of_the_motion_along_the_path": 0.35, "atoms_around_the_adatom_A": "Mo 0.00 0.00 0.00; Pt -1.64 -1.64 -0.05; Pt -1.27 1.94 -0.63; Pt 1.94 -1.26 -0.63; Pt 0.28 0.28 -2.53; Pt 1.77 1.77 -0.66; Pt -2.40 0.34 -2.62; Pt 0.34 -2.40 -2.62; Pt 0.33 3.05 -2.72; Pt 3.05 0.33 -2.72; Pt -0.96 -3.97 -0.79; Pt -3.97 -0.96 -0.79"}, "end of the exchange": {"nearest_neighbours_A": "1 Pt at 2.44, 3 Pt at 2.64, 2 Pt at 2.66, 1 Pt at 2.72, 2 Pt at 2.90", "height_over_the_clean_slab's_outermost_atom_A": -0.02, "most_displaced_atom_of_the_slab": "Pt, by 2.42 Å, with its neighbours 1 Mo at 2.44, 2 Pt at 2.64, 1 Pt at 2.70 Å", "place": "in the place of the atom that it pushed out", "adatom's_Bader_charge_e": 1.34, "adatom's_Hirshfeld_moment_muB": 0.0, "change_in_the_work_function_eV": -0.28, "atoms_around_the_adatom_A": "Mo 0.00 0.00 0.00; Pt -1.26 -1.26 1.66; Pt 2.63 0.00 0.07; Pt 0.00 2.63 0.07; Pt -1.37 -1.37 -1.79; Pt -1.37 1.34 -1.84; Pt 1.34 -1.37 -1.84; Pt 1.37 1.37 -1.90; Pt -2.89 0.09 0.09; Pt 0.09 -2.89 0.09; Pt -0.02 -0.02 -3.86; Pt 2.77 2.77 0.04; Pt -2.79 2.81 0.05; Pt 2.81 -2.79 0.05; Pt -2.82 -2.82 0.10"}}, "in_the_other_searches": {"PBEsol": {"lowest site": {"place": "a fourfold hollow", "nearest_neighbours_A": "4 Pt at 2.41, 1 Pt at 2.68", "size_of_the_adatom's_moment_muB": 0.0}, "saddle of the easiest hop": {"place": "a bridge", "nearest_neighbours_A": "2 Pt at 2.29", "size_of_the_adatom's_moment_muB": 1.38}}, "RPBE": {"lowest site": {"place": "a fourfold hollow", "nearest_neighbours_A": "4 Pt at 2.44, 1 Pt at 2.67", "size_of_the_adatom's_moment_muB": 0.0}, "saddle of the easiest hop": {"place": "a bridge", "nearest_neighbours_A": "2 Pt at 2.34", "size_of_the_adatom's_moment_muB": 1.9}}}, "clean_surface": {"work_function_eV": {"r²SCAN+rVV10": 5.83, "PBEsol": 5.8, "RPBE": 5.51}, "top_layer's_d_band_centre_from_the_Fermi_level_eV": {"r²SCAN+rVV10": {"Pt": -2.22}}}, "free_atom": {"moment_muB": {"r²SCAN+rVV10": 6.0, "PBEsol": 6.0, "RPBE": 6.0}}, "notes_on_the_results": {"doubts": ["The search met a structure in which the atom has gone beneath the surface, or displaced or reacted with its atoms, and which is 0.54 eV lower in r²SCAN+rVV10, 0.72 eV lower in PBEsol and 0.77 eV lower in RPBE. So any barriers are those of a metastable adatom. In r²SCAN+rVV10 that structure is the exchange's end.", "The methods give the adatom unlike spins at its lowest site, with 1.0 μB in r²SCAN+rVV10, 0.0 μB in PBEsol and 0.0 μB in RPBE."]}, "run_times": ["r²SCAN+rVV10 relaxation of a bulk metal in the DFT code (1 atoms): 10 s on 8 vCPUs (AMD EPYC).", "r²SCAN+rVV10 relaxation of a clean slab (80 atoms): 942 s on 16 vCPUs (AMD EPYC).", "search for sites and paths on the learned potential PET-MAD-S v1.6.0 (81 atoms): 338 s on 8 vCPUs (AMD EPYC).", "r²SCAN+rVV10 single points that steer the search in the DFT code, 5 runs (81 atoms): 252 to 1,318 s each on 16 vCPUs (AMD EPYC, Intel Xeon).", "search for sites and paths on the learned potential PET-OMat-S v1.0.0, corrected to the DFT points so far, 11 runs (81 atoms): 127 to 482 s each on 8 vCPUs (AMD EPYC, Intel Xeon).", "r²SCAN+rVV10 points that settle a minimum, and its search for lower states, in the DFT code, 2 runs (81 atoms): 1,513 to 1,692 s each on 16 vCPUs (AMD EPYC, Intel Xeon).", "r²SCAN+rVV10 points that settle a saddle, and its search for lower states, in the DFT code, 2 runs (81 atoms): 955 to 2,650 s each on 16 vCPUs (AMD EPYC, Intel Xeon).", "r²SCAN+rVV10 single point of a clean slab, with the search for lower states, in the DFT code (80 atoms): 872 s on 16 vCPUs (AMD EPYC).", "r²SCAN+rVV10 states of a free atom in the DFT code (1 atoms): 34 s on 8 vCPUs (AMD EPYC).", "r²SCAN+rVV10 single points for the adatom's vibrations in the DFT code, 2 runs (81 atoms): 856 to 1,367 s each on 16 vCPUs (AMD EPYC, Intel Xeon).", "PBEsol relaxation of a bulk metal in the DFT code (1 atoms): 7 s on 8 vCPUs (AMD EPYC).", "PBEsol relaxation of a clean slab, 2 runs (80 atoms): 21 to 359 s each on 16 vCPUs (AMD EPYC).", "PBEsol single point of a clean slab, with the search for lower states, in the DFT code (80 atoms): 288 s on 16 vCPUs (AMD EPYC).", "PBEsol states of a free atom in the DFT code (1 atoms): 10 s on 8 vCPUs (AMD EPYC).", "PBEsol points that settle a minimum, and its search for lower states, in the DFT code (81 atoms): 270 s on 16 vCPUs (AMD EPYC).", "PBEsol points that settle a saddle, and its search for lower states, in the DFT code, 2 runs (81 atoms): 959 to 974 s each on 16 vCPUs (Intel Xeon).", "RPBE relaxation of a bulk metal in the DFT code (1 atoms): 8 s on 8 vCPUs (AMD EPYC).", "RPBE relaxation of a clean slab, 2 runs (80 atoms): 20 to 306 s each on 16 vCPUs (AMD EPYC).", "RPBE single point of a clean slab, with the search for lower states, in the DFT code (80 atoms): 298 s on 16 vCPUs (AMD EPYC).", "RPBE states of a free atom in the DFT code (1 atoms): 9 s on 8 vCPUs (AMD EPYC).", "RPBE points that settle a minimum, and its search for lower states, in the DFT code (81 atoms): 283 s on 16 vCPUs (AMD EPYC).", "RPBE points that settle a saddle, and its search for lower states, in the DFT code, 2 runs (81 atoms): 892 to 1,149 s each on 16 vCPUs (Intel Xeon).", "RPBE single points that steer the search in the DFT code, 2 runs (81 atoms): 15 to 18 s each on one H100.", "RPBE points that settle a minimum, and its search for lower states, in the DFT code, 2 runs (81 atoms): 46 to 63 s each on one H100.", "RPBE points that settle a saddle, and its search for lower states, in the DFT code, 3 runs (81 atoms): 46 to 72 s each on one H100.", "r²SCAN+rVV10 points that settle a minimum, and its search for lower states, in the DFT code (81 atoms): 53 s on one H100.", "PBEsol points that settle a minimum, and its search for lower states, in the DFT code, 3 runs (81 atoms): 38 to 84 s each on one H100.", "PBEsol single points that steer the search in the DFT code (81 atoms): 13 s on one H100."]}